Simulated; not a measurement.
{"formula": "Li4ZnF7", "space_group": "Cm", "property": "relaxed structure and formation energy", "method": {"name": "r²SCAN", "program": "dft", "known_error": "On oxides and halides in our tests, it missed measured formation enthalpies by 0.07 eV per atom and volumes by 1% on average. Its competing phases and elements may have used any of our builds. Put on one zero, their energies agreed within 0.13 meV per atom in nine of ten, but about one magnetic run in fifty ended in another state."}, "notes": ["A learned potential took the relaxation's first steps, and DFT finished it. No distortion of lower symmetry was looked for, except any that an order of spins or orbitals brings, so the crystal may be unstable against one.", "The hull is built from a list of measured and predicted phases of these elements, in the same method. Most of those were relaxed by a learned potential and then loosely by DFT, which in a few left the potential's cell as it was.", "The states at the Fermi level are averaged over about 0.1 eV.", "A label such as Li1 counts that element's sites, in the structure's order.", "The formation energy is relative to bcc Li, hcp Zn and F₂ molecules.", "Our list of phases has no other structure of this formula, so none was compared.", "Without a U, r²SCAN can turn an insulating oxide or halide with moments into a metal.", "r²SCAN can give a metal moments that are too large, or that the real one lacks, and can choose the wrong order."], "values": {"formation_energy_eV_per_atom": -2.689, "energy_above_hull_meV_per_atom": 77, "cohesive_energy_eV_per_atom": 3.85, "band_gap_eV": 0.0, "states_at_fermi_level_per_eV_per_atom": 0.22, "unenhanced_sommerfeld_coefficient_mJ_per_K2_per_mol_of_atoms": 0.51, "density_g_per_cm3": 3.15, "volume_Å3_per_atom": 9.93, "magnetic_order": "ferromagnetic", "kind_of_order_is_decided_in_this_method": true, "net_moment_μB_per_formula_unit": 1.0, "dimensions_of_bonding": 3, "is_polar": true, "nearest_neighbours_Å": {"Li–F": 1.8, "Zn–F": 1.86}, "neighbours": {"Li1": "6 F (5 at 1.91 to 2.04 and 1 at 2.67 Å) [LiF₆ octahedron, uneven bonds, angles 75 to 106°]", "Li2": "6 F (1 at 1.80, 2 at 1.97 and 3 at 2.14 Å) [LiF₆ octahedron, uneven bonds, angles 78 to 102°]", "Li3": "5 F (2 at 1.91, 1 at 1.99 and 2 at 2.08 Å) [LiF₅ square pyramid]", "Li4": "5 F (1 at 1.93, 2 at 1.94 and 2 at 1.97 Å) [LiF₅ square pyramid]", "Zn": "6 F at 1.86 to 2.02 Å [ZnF₆ octahedron, angles 85 to 95°]", "F1": "1 Zn at 1.86 Å and 3 Li (2 at 1.97 and 1 at 2.67 Å)", "F2": "2 Zn at 1.96 Å and 1 Li at 2.14 Å", "F3 and F5": "5 Li at 1.93 to 2.08 Å", "F4": "2 Zn at 2.02 Å and 2 Li at 2.14 Å", "F6": "1 Zn at 1.88 Å and 2 Li at 1.97 Å", "F7": "4 Li (1 at 1.80 and 3 at 1.91 Å)"}, "shortest_distances_of_other_pairs_Å": {"Li–Li": 2.72, "Zn–Zn": 2.9, "Li–Zn": 2.97}, "lowest_mixture_of_other_formulas": [{"formula": "LiF", "space_group": "Fm-3m", "share_of_atoms": 0.667, "formation_energy_eV_per_atom": -3.171, "structure_is_from": "the Materials Project"}, {"formula": "ZnF2", "space_group": "P4_2/mnm", "share_of_atoms": 0.25, "formation_energy_eV_per_atom": -2.591, "structure_is_from": "the Materials Project"}, {"formula": "F2", "space_group": "C2/c", "share_of_atoms": 0.083, "formation_energy_eV_per_atom": -0.048, "structure_is_from": "the Materials Project"}], "energy_above_that_mixture_meV_per_atom": 77}, "structure": {"cell": {"a": 9.474, "b": 2.901, "c": 9.341, "beta": 111.81}, "sites": [["Li", "2a", 0, 0, 0], ["Li", "2a", 0.1064, 0, 0.3702], ["Li", "2a", 0.315, 0, 0.118], ["Li", "2a", 0.6942, 0, 0.8411], ["Zn", "2a", 0.8993, 0, 0.5434], ["F", "2a", 0.0522, 0, 0.7382], ["F", "2a", 0.2856, 0, 0.5934], ["F", "2a", 0.3393, 0, 0.9158], ["F", "2a", 0.505, 0, 0.4708], ["F", "2a", 0.6488, 0, 0.0267], ["F", "2a", 0.7386, 0, 0.3495], ["F", "2a", 0.9552, 0, 0.183]], "relaxed_in": "r²SCAN", "before_relaxation": {"source": "a calculated one from the Alexandria database", "space_group": "Cm", "cell": {"a": 9.787, "b": 2.946, "c": 9.135, "beta": 110.18}, "sites": [["Li", "2a", 0, 0, 0], ["Li", "2a", 0.1145, 0, 0.389], ["Li", "2a", 0.3131, 0, 0.1436], ["Li", "2a", 0.6946, 0, 0.8496], ["Zn", "2a", 0.9014, 0, 0.5639], ["F", "2a", 0.0474, 0, 0.7709], ["F", "2a", 0.2822, 0, 0.6113], ["F", "2a", 0.3418, 0, 0.9291], ["F", "2a", 0.5093, 0, 0.4898], ["F", "2a", 0.6543, 0, 0.0508], ["F", "2a", 0.7436, 0, 0.3591], ["F", "2a", 0.9575, 0, 0.1977]]}}, "notes_on_the_results": {"notes": ["Through its 5 to 6 F, each Li shares edges with 2 to 8 Li and 0 to 3 Zn, and corners with 2 to 5 Li (Li–F–Li 121 to 177°) and 0 to 2 Zn. Through its 6 F, Zn shares edges with 3 Li and 2 Zn, and corners with 5 Li.", "Any gap is under 0.05 eV. Its Fermi level lies about 0.2 eV below a gap of about 6.9 eV, with 1 hole between them for every 12 atoms."]}, "run_times": {"relaxation_and_ground_state": ["The learned potential PET-MAD, first guess at the structure, which DFT may not use (12 atoms): 16 s on 4 vCPUs (AMD EPYC).", "r²SCAN single point, 4 runs (12 atoms): from 18 s (108 k-points, spin-polarised) to 21 s (200 k-points, spin-polarised, light settings) on 4 vCPUs (Intel Xeon), summing to 80 s.", "r²SCAN single point, 12 runs (spin-polarised): from 9 s (12 atoms, 240 k-points, light settings) to 7.2 min (48 atoms, 288 k-points) on 16 vCPUs (Intel Xeon), summing to 14 min.", "r²SCAN relaxation (12 atoms, 320 k-points, spin-polarised, 9 steps): 28 s on 16 vCPUs (Intel Xeon).", "r²SCAN single point with band energies, 2 runs (12 atoms, 1,152 k-points, spin-polarised): 59 s (bands at 10 k-points) and 1.9 min (bands at 515 k-points) on 16 vCPUs (Intel Xeon).", "Together these used 4.8 vCPU-hours."]}}